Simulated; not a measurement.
{"formula": "La2NiPd3Ge4", "space_group": "P-4m2", "property": "relaxed structure and formation energy", "method": {"name": "r²SCAN", "program": "dft", "known_error": "On alloys and other crystals with few anions or none in our tests, it missed measured formation enthalpies by 0.05 eV per atom and volumes by 1.5% on average. Its competing phases and elements may have used any of our builds. Put on one zero, their energies agreed within 0.13 meV per atom in nine of ten, but about one magnetic run in fifty ended in another state."}, "notes": ["A learned potential took the relaxation's first steps, and DFT finished it. No distortion of lower symmetry was looked for, except any that an order of spins or orbitals brings, so the crystal may be unstable against one.", "The hull is built from a list of measured and predicted phases of these elements, in the same method. Most of those were relaxed by a learned potential and then loosely by DFT, which in a few left the potential's cell as it was.", "In our tests the cohesive energies of 22 transition metals missed by 0.4 eV per atom on average, and a compound carries its elements' errors in proportion.", "The states at the Fermi level are averaged over about 0.1 eV.", "A label such as Pd1 counts that element's sites, in the structure's order.", "Our list of phases has no other structure of this formula, so none was compared."], "values": {"formation_energy_eV_per_atom": -0.813, "energy_above_hull_meV_per_atom": 37, "cohesive_energy_eV_per_atom": 4.85, "band_gap_eV": 0.0, "states_at_fermi_level_per_eV_per_atom": 0.59, "unenhanced_sommerfeld_coefficient_mJ_per_K2_per_mol_of_atoms": 1.38, "density_g_per_cm3": 8.27, "volume_Å3_per_atom": 19.0, "magnetic_order": "none", "dimensions_of_bonding": 3, "is_polar": false, "nearest_neighbours_Å": {"Ni–Ge": 2.49, "Pd–Ge": 2.49, "La–Ni": 3.31}, "neighbours": {"La": "2 Ni at 3.31 Å, 6 Pd (2 at 3.31 and 4 at 3.32 Å) and 8 Ge (4 at 3.33 and 4 at 3.34 Å) [1 more Ge at 3.69 Å]", "Ni": "4 Ge at 2.49 Å, 4 Pd at 3.08 Å and 4 La at 3.31 Å", "Pd1": "4 Ge at 2.49 Å, 4 Ni at 3.08 Å and 4 La at 3.31 Å", "Pd2": "5 Ge (1 at 2.52 and 4 at 2.53 Å) and 4 La at 3.32 Å", "Ge1 and Ge2": "4 Pd at 2.53 Å, 4 Ge at 3.08 Å and 4 La at 3.33 Å", "Ge3": "2 Ni at 2.49 Å, 3 Pd (2 at 2.49 and 1 at 2.52 Å) and 4 La at 3.34 Å [1 more La at 3.69 Å]"}, "lowest_mixture_of_other_formulas": [{"formula": "LaPd2Ge2", "space_group": "I4/mmm", "share_of_atoms": 0.5, "formation_energy_eV_per_atom": -0.886, "structure_is_from": "the Materials Project"}, {"formula": "LaNiPdGe2", "space_group": "P4/nmm", "share_of_atoms": 0.5, "formation_energy_eV_per_atom": -0.814, "structure_is_by_analogy": true}], "energy_above_that_mixture_meV_per_atom": 37}, "structure": {"cell": {"a": 4.353, "c": 10.029}, "sites": [["La", "2g", 0, 0.5, 0.248], ["Ni", "1a", 0, 0, 0], ["Pd", "1b", 0.5, 0.5, 0], ["Pd", "2g", 0, 0.5, 0.6289], ["Ge", "1c", 0.5, 0.5, 0.5], ["Ge", "1d", 0, 0, 0.5], ["Ge", "2g", 0, 0.5, 0.8801]], "relaxed_in": "r²SCAN", "before_relaxation": {"source": "a calculated one from the Alexandria database", "space_group": "P-4m2", "cell": {"a": 4.365, "c": 10.175}, "sites": [["La", "2g", 0, 0.5, 0.2475], ["Ni", "1a", 0, 0, 0], ["Pd", "1b", 0.5, 0.5, 0], ["Pd", "2g", 0, 0.5, 0.6319], ["Ge", "1c", 0.5, 0.5, 0.5], ["Ge", "1d", 0, 0, 0.5], ["Ge", "2g", 0, 0.5, 0.8792]]}}, "notes_on_the_results": {"notes": ["The formation energy is relative to double hcp La, ferromagnetic fcc Ni, fcc Pd (ferromagnetic in r²SCAN, unlike the real metal; the moments lower that metal by about 10 meV per Pd atom) and diamond Ge.", "No lower state came from starting with parallel or opposed spins."]}, "run_times": {"relaxation_and_ground_state": ["The learned potential PET-OMat, first guess at the structure, which DFT may not use (10 atoms): 11 s on 4 vCPUs (AMD EPYC).", "r²SCAN single point, 9 runs (10 atoms): from 8 s (196 k-points, light settings) to 29 s (64 k-points, spin-polarised) on 4 vCPUs (AMD EPYC), summing to 3.0 min.", "r²SCAN single point, 3 runs (20 atoms, spin-polarised, light settings): from 18 s (98 k-points) to 41 s (128 k-points) on 16 vCPUs (AMD EPYC), summing to 78 s.", "r²SCAN relaxation (10 atoms, 196 k-points, 4 steps): 30 s on 4 vCPUs (AMD EPYC).", "r²SCAN single point with band energies (10 atoms, 256 k-points, bands at 126 k-points): 14 s on 16 vCPUs (AMD EPYC).", "Together these used 39 vCPU-minutes."]}}